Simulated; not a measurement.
{"formula": "TiSnTe2", "space_group": "R-3m", "property": "electric field gradients and quadrupole couplings", "method": {"name": "r²SCAN+rVV10", "program": "dft", "known_error": "In our tests on 74 crystals, none a known magnet or with a U, 83 quadrupole couplings lay typically 10% from the measured ones, but small ones can be far off, and in four salts with nearly degenerate d orbitals Fe's Mössbauer splittings were mostly 1.6 to 3 times too large."}, "notes": ["The gradients are for atoms at rest. Vzz is the tensor's principal value of largest size. A coupling is the size of eQVzz/h, for the isotope's tabulated quadrupole moment Q (Stone, IAEA, INDC(NDS)-0833, 2021).", "Spin–orbit coupling is left out, which can move the gradients at and beside Sn and Te. In our tests it moved some heavy elements' by next to nothing, and Bi's in Bi₂Se₃ by over half.", "The gradients are those of the magnetic state, whose order, uneven filling of the orbitals or slight distortion can give a site a gradient or an asymmetry that the structure's symmetry forbids. Where it makes a site's atoms differ, the largest is given. An NQR line leaves out the hyperfine field of that order, which would split it."], "caution": "Some of these results are doubtful; see the notes after them.", "values": {"sites": {"Ti": {"Vzz_1e21_V_per_m2": -3.21, "asymmetry": 0.0, "Vzz_axis": "along c", "isotope": "49Ti", "quadrupole_coupling_size_MHz": 19.2, "highest_NQR_line_MHz": 4.11}, "Sn": {"Vzz_1e21_V_per_m2": 11.8, "asymmetry": 0.0}, "Te": {"Vzz_1e21_V_per_m2": 3.89, "asymmetry": 0.0}}}, "structure": {"cell": {"a": 3.678, "c": 29.234}, "sites": [["Ti", "3a", 0, 0, 0], ["Sn", "3b", 0, 0, 0.5], ["Te", "6c", 0, 0, 0.3925]], "relaxed_in": "r²SCAN+rVV10", "starting_structure": "a calculated one from the Alexandria database"}, "ground_state": {"method": "r²SCAN+rVV10", "program": "dft", "energy_above_hull_meV_per_atom": 140, "magnetic_order": "antiferromagnetic", "kind_of_order_is_decided_in_this_method": false}, "notes_on_the_results": {"notes": ["At Sn and Te, a coarser mesh of k-points may change the gradient by up to a quarter, or by 0.04 × 10²¹ V/m² where it is small.", "The remaining notes are on the crystal's structure and ground state.", "The magnetic order is undecided, since the lowest states are too close to rank with confidence. DFT often gives a metal weak moments that the real one lacks, so this one's may not be real."]}, "run_times": {"this_property": ["r²SCAN+rVV10 single point with electric field gradients, 2 runs (8 atoms, spin-polarised): 54 s (1,058 k-points) and 72 s (1,936 k-points) on 16 vCPUs (Intel Xeon)."]}}